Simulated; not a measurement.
{"property": "XPS core-level shifts at a defect", "host": "hexagonal La₂O₃", "formula": "La2O3", "space_group": "P-3m1", "defect": "F on a site of O next to Hf on a site of La", "symbol": "F_O–Hf_La(+2)", "charge": 2, "series": ["Core-level shifts of F in hexagonal La₂O₃", "Core-level shifts of Hf in hexagonal La₂O₃", "Core-level shifts of the host's atoms around a guest on a site of O next to Hf on a site of La in hexagonal La₂O₃"], "method": "Every value is calculated by DFT, and not measured, in the plane-wave PAW program VASP 6.6.1. The cell has 120 sites, on a lattice from r²SCAN in our DFT code, with one mean-value k-point, a cutoff of 410 eV and the PAW files F, Hf_sv_GW, La and O. The start is the lowest state of this charge in an earlier search of many sites, shapes and spins, in r²SCAN and HSE06. Its relaxation is in the meta-GGA r²SCAN, as a closed shell. That state's bonds, charges and core levels are used to choose at most three atoms, within 5.5 Å of the defect. On that structure, r²SCAN, the screened hybrid HSE06 and the GGA PBEsol give each one's binding energy as the difference of two total energies (ΔSCF), without and with a whole core hole. Its electron leaves the cell, the valence electrons relax, and the atoms and the other core electrons are held. The hole has no spin, and there is no spin–orbit coupling. Such an energy holds a constant of the PAW file, so only its shift is given, from a reference in the same supercell. Our own code aligns each cell with the perfect one by its far atoms' core levels, and takes out the potential of a charged defect's images, as Kumagai and Oba's point charges (Phys. Rev. B 89, 195205) in the crystal's calculated static permittivity. Bader charges are from critic2, with the smooth valence density summed in the whole density's basins, so they can differ from all-electron ones. The warm-ups start from neutral atoms' density, which in a charged cell draws a harmless warning from VASP's mixer (BRMIX).", "definitions": "A positive shift is to a higher binding energy. It's that between two peaks of one sample, with one Fermi level, in the limit of few defects. A defect that moves the Fermi level also moves all the peaks together, which isn't counted. A charged defect's own potential is counted, with no screening by free carriers or by a nearby defect of the other sign. The initial-state part is from the Kohn–Sham core level in the ground state, and the screening part is the rest, which is negative where the electrons screen the hole better than at the reference. The final state is the one that an SCF with a closed shell reached, and there are no satellites, widths or intensities. Few atoms lie beside a dilute defect, so a shift doesn't show that its peak could be seen. A small v is a vacancy.", "lab_check": "This method missed its lab check, whose mark was a mean miss of 25%. On 36 shifts of a host's atom with one or two known bonds changed, r²SCAN's mean miss was 0.63 eV, or 56% of the measured shifts' mean size (59% in HSE06 and 52% in PBEsol). Of the 34 that were measured at 0.3 eV or more, it gave 33 the right sign and 1 almost no shift, but it gave the smaller shift of Si–H in silicon the wrong sign. All are lines of O, C, Si, Ge or As, so no metal's line was checked, and none was measured at a lone defect in a bulk crystal. They are of the same bond at a surface, at an interface or in a film, where its strain, screening and charge differ. Our shift was too large in 13 of the 14 where our defect was charged (mostly O–H), and too small in 15 of the 22 where it was neutral. On 6 shifts between two forms of a guest, mostly in heavily doped or implanted samples, r²SCAN's mean miss was 2.55 eV (89%), with every sign right. Most of that miss is from two shifts in SiO₂ between forms of opposite charge, which it made about 2.5 times too large.", "known_error": "In our tests in r²SCAN, a cell about twice as large moved 35 shifts at 16 charged defects by a mean 0.02 eV (1.5% of their mean size) and at most 0.08, and 12 shifts at 6 neutral ones by a mean 0.04 eV (6%) and at most 0.15, at a deep defect in silicon. A cutoff of 600 eV with harder PAW files for the light elements moved 20 shifts by a mean 0.01 eV (0.7%). Like atoms' core levels in the perfect cells differ by up to 0.04 eV, and mostly by under 0.01, so a shift of under 0.1 eV means little. Searching 61 defects again, with three times the random moves, found a lower state at 7 of their 183 stable charges (4%).", "notes": ["A list of an atom's neighbours stops at twelve or fourteen, and may skip mere contacts, so more atoms can lie within its range of lengths.", "In our tests on a few gas molecules, this PAW file for Hf, with its frozen core, made Hf 4f shifts from the HfO₂ molecule's line about 0.3 eV (19%) larger than all-electron ΔSCF's in PySCF."], "lines": [{"line": "F 1s", "atom": "F1", "which": "the defect's own F", "neighbours_in_r²SCAN": "5 La at 2.64 to 2.76 Å, 6 O at 2.96 to 3.19 Å and 1 Hf at 3.24 Å", "Bader_charge_in_r²SCAN_e": -0.86, "against": "the line of F_O(+1) in the same crystal", "shift_eV": {"r²SCAN": -0.13, "HSE06": -0.14, "PBEsol": -0.11}, "agreement_between_methods": "The three methods agree on the sign. They span 0.03 eV, or 24% of their mean size.", "parts_in_r²SCAN_eV": {"initial_state": -0.13, "screening": 0.0}, "alignment_and_images_included_in_r²SCAN_eV": 0.02, "reference_sites_in_r²SCAN": [{"neighbours": "6 La at 2.81 to 2.82 Å and 6 O at 3.08 Å", "Bader_charge_e": -0.86}]}, {"line": "Hf 4f", "atom": "Hf2", "which": "the defect's own Hf", "neighbours_in_r²SCAN": "6 O at 2.04 to 2.20 Å", "Bader_charge_in_r²SCAN_e": 2.58, "against": "the line of Hf_La(+1) in the same crystal", "shift_eV": {"r²SCAN": 0.15, "HSE06": 0.15, "PBEsol": 0.16}, "agreement_between_methods": "The three methods agree on the sign. They span 0.01 eV, or 7% of their mean size.", "parts_in_r²SCAN_eV": {"initial_state": 0.18, "screening": -0.03}, "alignment_and_images_included_in_r²SCAN_eV": 0.11, "reference_sites_in_r²SCAN": [{"neighbours": "6 O at 2.11 to 2.17 Å", "Bader_charge_e": 2.59}]}, {"line": "O 1s", "atom": "O7", "which": "the O whose bonds the defect changes most, or one of several such, which is on or near a site of its own, 2.2 Å from the nearest part of the defect", "neighbours_in_r²SCAN": "1 Hf at 2.20 Å, 4 La at 2.60 to 2.80 Å and 2 O at 2.72 to 2.80 Å", "Bader_charge_in_r²SCAN_e": -1.41, "against": "the line of O on the same kind of site in the perfect crystal", "shift_eV": {"r²SCAN": 0.45, "HSE06": 0.45, "PBEsol": 0.41}, "shift_from_the_mean_line_of_all_its_sites_eV": {"r²SCAN": 0.19, "HSE06": 0.19, "PBEsol": 0.15}, "agreement_between_methods": "The three methods agree on the sign. They span 0.04 eV, or 9% of their mean size.", "parts_in_r²SCAN_eV": {"initial_state": 0.34, "screening": 0.11}, "alignment_and_images_included_in_r²SCAN_eV": 0.14, "reference_sites_in_r²SCAN": [{"is_this_atom's": true, "share": 0.33, "neighbours": "6 La at 2.73 Å", "Bader_charge_e": -1.44, "shift_from_the_mean_eV": -0.26}, {"share": 0.67, "neighbours": "4 La at 2.37 to 2.45 Å", "Bader_charge_e": -1.36, "shift_from_the_mean_eV": 0.13}]}], "structure_in_r²SCAN": {"shape": "One F lies on a 6-fold site of O, with 5 La at 2.64 to 2.76 Å, 6 O at 2.96 to 3.19 Å and 1 Hf at 3.24 Å. One Hf lies 0.31 Å from a 7-fold site of La, with 6 O at 2.04 to 2.20 Å. Those two atoms are 3.24 Å apart. The site of O that holds F is of kind 1 of 2, which has 6 La at 2.73 Å in the perfect crystal.", "largest_force_eV_per_Å": 0.03, "triplet_above_the_closed_shell_at_this_structure_and_k_point_eV": 4.31, "nearest_and_most_shifted_atoms": {"columns": "atom, x, y and z (Å from the defect's middle), Bader charge (e), and initial-state shift (eV; F 1s, Hf 4f, La 3d and O 1s) from its own site in the perfect crystal, or for one of the defect's own atoms from its reference", "rows": ["F1 0.000 1.344 0.908 -0.86 -0.13", "Hf2 0.001 -1.344 -0.907 +2.58 +0.18", "O3 0.000 -3.300 -1.480 -1.33 +0.48", "O4 1.630 -0.019 -1.273 -1.37 +0.29", "O5 -1.629 -0.018 -1.274 -1.37 +0.29", "O6 0.000 -1.205 -3.046 -1.35 +0.31", "O7 -1.512 -2.056 0.527 -1.41 +0.34", "O8 1.513 -2.058 0.526 -1.41 +0.34", "La9 0.001 3.558 2.352 +2.10 +0.16", "La10 -1.970 0.030 2.319 +2.11 +0.26", "La11 1.969 0.030 2.320 +2.11 +0.26", "La12 1.990 2.322 -0.741 +2.11 +0.27", "La13 -1.991 2.322 -0.743 +2.11 +0.27", "O14 -1.911 2.288 2.966 -1.36 +0.18", "O15 1.911 2.288 2.967 -1.36 +0.18", "O16 0.000 3.426 -1.377 -1.36 +0.22", "La17 -3.793 -1.054 -0.692 +2.09 +0.38", "La18 3.796 -1.054 -0.692 +2.09 +0.38", "La19 -0.001 3.420 -3.817 +2.10 +0.32"]}, "references": {"F_O(+1)": "One F lies on a 6-fold site of O, with 6 La at 2.81 to 2.82 Å and 6 O at 3.08 Å. The site of O that holds F is of kind 1 of 2, which has 6 La at 2.73 Å in the perfect crystal.", "Hf_La(+1)": "One O lies between the sites, with 4 La at 2.30 to 2.57 Å and 3 O at 2.85 to 2.87 Å. One Hf lies on a 7-fold site of La, with 6 O at 2.11 to 2.17 Å. A 4-fold site of O is empty, 1.06 Å from the O and 2.64 Å from the Hf. Those two atoms are 3.70 Å apart. The empty site of O is of kind 2 of 2, which has 4 La at 2.37 to 2.45 Å in the perfect crystal."}, "primitive_cell_Å": ["3.9352 0.0000 0.0000", "-1.9676 3.4080 0.0000", "0.0000 0.0000 6.1270"], "supercell_matrix": [[2, 4, 0], [2, -2, 0], [-1, -2, -2]], "nearest_image_Å": 13.6}, "run_times": ["r²SCAN relaxation in VASP, with core levels and a triplet's single point, 3 runs (120 atoms): 2,659 to 3,326 s each on 16 vCPUs (AMD EPYC).", "r²SCAN relaxation of the perfect cell in VASP, with core levels (120 atoms): 1,021 s on 16 vCPUs (AMD EPYC).", "r²SCAN single point in VASP, and its Bader charges in critic2, 4 runs (120 atoms): 481 to 2,329 s each on 16 vCPUs (AMD EPYC).", "r²SCAN single points without a core hole and with each, in VASP, from a semilocal warm-up, 4 runs (120 atoms): 1,799 to 4,521 s each on 16 vCPUs (AMD EPYC, Intel Xeon).", "HSE06 single point without a core hole, in VASP, from a semilocal warm-up, 4 runs (120 atoms): 1,098 to 1,761 s each on 16 vCPUs (AMD EPYC, Intel Xeon).", "HSE06 single point with a core hole, in VASP, from a semilocal warm-up, 7 runs (120 atoms): 1,027 to 1,945 s each on 16 vCPUs (AMD EPYC, Intel Xeon).", "PBEsol single points without a core hole and with each, in VASP, from a semilocal warm-up, 4 runs (120 atoms): 485 to 1,007 s each on 16 vCPUs (AMD EPYC, Intel Xeon).", "PBEsol single point without a core hole, in VASP, from a semilocal warm-up (120 atoms): 292 s on 16 vCPUs (AMD EPYC)."]}